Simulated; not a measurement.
{"formula": "BaNiGa", "space_group": "C2/m", "property": "relaxed structure and formation energy", "method": {"name": "r²SCAN+rVV10", "program": "dft", "known_error": "On layered crystals in our tests, it missed measured formation enthalpies by 0.08 eV per atom and volumes by 1.9% on average. Its competing phases and elements may have used any of our builds. Put on one zero, their energies agreed within 0.13 meV per atom in nine of ten, but about one magnetic run in fifty ended in another state."}, "notes": ["A learned potential took the relaxation's first steps, and DFT finished it. No distortion of lower symmetry was looked for, except any that an order of spins or orbitals brings, so the crystal may be unstable against one.", "The hull is built from a list of measured and predicted phases of these elements, in the same method. Most of those were relaxed by a learned potential and then loosely by DFT, which in a few left the potential's cell as it was.", "In our tests the cohesive energies of 22 transition metals missed by 0.4 eV per atom on average, and a compound carries its elements' errors in proportion.", "The states at the Fermi level are averaged over about 0.1 eV.", "The formation energy is relative to bcc Ba, ferromagnetic fcc Ni and α-Ga."], "caution": "Some of these results are doubtful; see the notes after them.", "values": {"formation_energy_eV_per_atom": -0.342, "energy_above_hull_meV_per_atom": 28, "cohesive_energy_eV_per_atom": 3.73, "band_gap_eV": 0.0, "states_at_fermi_level_per_eV_per_atom": 0.45, "unenhanced_sommerfeld_coefficient_mJ_per_K2_per_mol_of_atoms": 1.07, "density_g_per_cm3": 5.55, "volume_Å3_per_atom": 26.49, "magnetic_order": "none", "dimensions_of_bonding": 2, "is_polar": false, "nearest_neighbours_Å": {"Ni–Ga": 2.4, "Ba–Ni": 3.0}, "neighbours": {"Ba": "4 Ni (2 at 3.00 and 2 at 3.60 Å) and 5 Ga at 3.31 to 3.61 Å", "Ni": "4 Ga (2 at 2.40 and 2 at 2.43 Å), 1 Ni at 2.60 Å and 4 Ba (2 at 3.00 and 2 at 3.60 Å) [2 more Ni at 3.03 Å]", "Ga": "4 Ni (2 at 2.40 and 2 at 2.43 Å), 1 Ga at 2.88 Å and 5 Ba at 3.31 to 3.61 Å"}, "lowest_mixture_of_other_formulas": [{"formula": "BaNi2Ga", "space_group": "R-3m", "share_of_atoms": 0.625, "formation_energy_eV_per_atom": -0.305, "structure_is_from": "OQMD"}, {"formula": "Ba8Ga7", "space_group": "P2_13", "share_of_atoms": 0.312, "formation_energy_eV_per_atom": -0.475, "structure_is_from": "the Materials Project"}, {"formula": "BaNi2Ga3", "space_group": "Cmcm", "share_of_atoms": 0.062, "formation_energy_eV_per_atom": -0.499, "structure_is_by_analogy": true}], "energy_above_that_mixture_meV_per_atom": 28}, "structure": {"cell": {"a": 5.921, "b": 6.52, "c": 8.267, "beta": 95.08}, "sites": [["Ba", "4i", 0.2362, 0, 0.2956], ["Ni", "4g", 0, 0.1991, 0], ["Ga", "4i", 0.2939, 0, 0.8938]], "relaxed_in": "r²SCAN+rVV10", "before_relaxation": {"source": "a calculated one from the Alexandria database", "space_group": "C2/m", "cell": {"a": 6.056, "b": 6.55, "c": 8.549, "beta": 94.22}, "sites": [["Ba", "4i", 0.2389, 0, 0.2929], ["Ni", "4g", 0, 0.2018, 0], ["Ga", "4i", 0.2909, 0, 0.8951]]}}, "notes_on_the_results": {"notes": ["The strongest bonds, judged by their lengths, form layers, and the shortest contact between those is Ba–Ba at 4.39 Å.", "Another structure of this formula, one built by analogy with a form of LaNiGa, in space group P2_1/c, lies 22 meV per atom below the crystal. That structure has a formation energy of −0.364 eV per atom and 24.7 Å³ per atom, and is listed with 12 atoms in its primitive cell. On its own mesh of k-points, that structure's gap is zero in r²SCAN+rVV10.", "No lower state came from starting with parallel or opposed spins. The first, coarse run had moments, which died in the relaxation.", "The Ba–Ba contact of 4.39 Å isn't counted as a bond, but is at most 5% longer than the bonds in Ba metal, so the crystal's bonding may well be three-dimensional after all."]}, "run_times": {"relaxation_and_ground_state": ["The learned potential PET-OMat, first guess at the structure, which DFT may not use (6 atoms): 12 s on 4 vCPUs (AMD EPYC).", "r²SCAN+rVV10 single point, 4 runs (6 atoms): from 13 s (240 k-points, light settings) to 34 s (64 k-points, spin-polarised) on 4 vCPUs (Intel Xeon), summing to 80 s.", "r²SCAN+rVV10 single point, 9 runs: from 9 s (12 atoms, 120 k-points, spin-polarised, light settings) to 26 s (6 atoms, 216 k-points, spin-polarised, light settings) on 16 vCPUs (Intel Xeon), summing to 2.4 min.", "r²SCAN+rVV10 relaxation (6 atoms, 240 k-points, spin-polarised, 9 steps): 45 s on 16 vCPUs (Intel Xeon).", "r²SCAN+rVV10 single point with band energies (6 atoms, 294 k-points, bands at 399 k-points): 14 s on 16 vCPUs (Intel Xeon).", "Together these used 61 vCPU-minutes."]}}